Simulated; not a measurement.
{"formula": "V4ZnGaC2", "space_group": "P-6m2", "property": "relaxed structure and formation energy", "method": {"name": "r²SCAN", "program": "dft", "known_error": "On alloys and other crystals with few anions or none in our tests, it missed measured formation enthalpies by 0.05 eV per atom and volumes by 1.5% on average. Its competing phases and elements may have used any of our builds. Put on one zero, their energies agreed within 0.13 meV per atom in nine of ten, but about one magnetic run in fifty ended in another state."}, "notes": ["A learned potential took the relaxation's first steps, and DFT finished it. No distortion of lower symmetry was looked for, except any that an order of spins or orbitals brings, so the crystal may be unstable against one.", "The hull is built from a list of measured and predicted phases of these elements, in the same method. Most of those were relaxed by a learned potential and then loosely by DFT, which in a few left the potential's cell as it was.", "In our tests the cohesive energies of 22 transition metals missed by 0.4 eV per atom on average, and a compound carries its elements' errors in proportion.", "The states at the Fermi level are averaged over about 0.1 eV.", "A label such as V1 counts that element's sites, in the structure's order.", "Our list of phases has no other structure of this formula, so none was compared."], "structure": {"cell": {"a": 2.912, "c": 12.869}, "sites": [["V", "2g", 0, 0, 0.3364], ["V", "2h", "1/3", "2/3", 0.1671], ["Zn", "1a", 0, 0, 0], ["Ga", "1d", "1/3", "2/3", 0.5], ["C", "2i", "2/3", "1/3", 0.2501]], "relaxed_in": "r²SCAN", "before_relaxation": {"source": "a calculated one from the Open Quantum Materials Database", "space_group": "P-6m2", "cell": {"a": 2.928, "c": 12.909}, "sites": [["V", "2g", 0, 0, 0.3354], ["V", "2h", "1/3", "2/3", 0.1671], ["Zn", "1a", 0, 0, 0], ["Ga", "1d", "1/3", "2/3", 0.5], ["C", "2i", "2/3", "1/3", 0.2496]]}}, "values": {"formation_energy_eV_per_atom": -0.509, "energy_above_hull_meV_per_atom": 3, "cohesive_energy_eV_per_atom": 5.29, "band_gap_eV": 0.0, "states_at_fermi_level_per_eV_per_atom": 0.51, "unenhanced_sommerfeld_coefficient_mJ_per_K2_per_mol_of_atoms": 1.2, "density_g_per_cm3": 6.38, "volume_Å3_per_atom": 11.81, "magnetic_order": "none", "dimensions_of_bonding": 3, "is_polar": false, "nearest_neighbours_Å": {"V–C": 1.99, "V–Ga": 2.69, "V–Zn": 2.73}, "neighbours": {"V1": "3 C at 2.01 Å, 3 Ga at 2.69 Å and 9 V (3 at 2.75 and 6 at 2.91 Å)", "V2": "3 C at 1.99 Å, 3 Zn at 2.73 Å and 9 V (3 at 2.75 and 6 at 2.91 Å)", "Zn": "6 V at 2.73 Å and 6 Zn at 2.91 Å [anticuboctahedron]", "Ga": "6 V at 2.69 Å and 6 Ga at 2.91 Å [anticuboctahedron]", "C": "6 V (3 at 1.99 and 3 at 2.01 Å) [CV₆ octahedron, angles 87 to 94°]"}, "lowest_mixture_of_other_formulas": [{"formula": "V2GaC", "space_group": "P6_3/mmc", "share_of_atoms": 0.5, "formation_energy_eV_per_atom": -0.586, "structure_is_from": "the Materials Project"}, {"formula": "V2C", "space_group": "Pnma", "share_of_atoms": 0.219, "formation_energy_eV_per_atom": -0.572, "structure_is_by_analogy": true}, {"formula": "VZn3", "space_group": "Pm-3m", "share_of_atoms": 0.167, "formation_energy_eV_per_atom": -0.106, "structure_is_from": "the Materials Project"}, {"formula": "V6C5", "space_group": "P3_112", "share_of_atoms": 0.115, "formation_energy_eV_per_atom": -0.662, "structure_is_from": "the Materials Project"}], "energy_above_that_mixture_meV_per_atom": 3}, "notes_on_the_results": {"notes": ["Through its 3 C, each V shares edges with 3 V, and corners with 9 V (V–C–V 93 to 179°). That count leaves out Zn and Ga.", "The formation energy is relative to bcc V, hcp Zn, α-Ga and graphite.", "The V₂C in the mixture lies 9 meV per atom below a measured form, which is in space group Pbcn (COD 1533881).", "No lower state came from starting with parallel or opposed spins."]}, "run_times": {"relaxation_and_ground_state": ["The learned potential PET-OMat, first guess at the structure, which DFT may not use (8 atoms): 10 s on 4 vCPUs (AMD EPYC).", "r²SCAN single point, 10 runs (8 atoms): from 8 s (576 k-points, light settings) to 16 s (1,156 k-points) on 4 vCPUs (AMD EPYC), summing to 2.0 min.", "r²SCAN single point, 2 runs (16 atoms, 288 k-points, spin-polarised, light settings): 15 to 16 s each on 16 vCPUs (AMD EPYC).", "r²SCAN relaxation (8 atoms, 507 k-points, 6 steps): 16 s on 4 vCPUs (AMD EPYC).", "r²SCAN single point with band energies (8 atoms, 588 k-points, bands at 174 k-points): 20 s on 4 vCPUs (AMD EPYC).", "Together these used 19 vCPU-minutes."]}}